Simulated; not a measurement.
{"formula": "Pr2(HPO3)3·H2O", "space_group": "P2_1/c", "property": "point defect", "of": {"defect": "Mg on Pr's site", "site": ["Pr", "4e", 0.317, 0.0791, 0.2676]}, "method": {"name": "DD-RSH-CAM supercell at one k-point, with the atoms held where r²SCAN left them after a search in PBEsol, and corrected for its size", "program": "VASP 6.6.1, with our DFT code for the band gap and the permittivities, and pydefect 0.10.1 for the correction", "known_error": "Four deep acceptors' levels were 0.4 to 1.2 eV deeper than measured."}, "notes": ["The remaining notes are on the crystal's structure and ground state.", "Pr is calculated as trivalent, with its 4f electrons held in the core, so their moment and levels are left out. Its PAW file is pslibrary's, regenerated with an added f projector that was set by agreement with VASP.", "The gap in r²SCAN is usually too narrow, but the 4f levels that are left out, above all Pr's and Tb's, can really lie inside a wide gap, and make the real one narrower still."], "caution": "Some of these results are doubtful; see the notes after them.", "structure": {"cell": {"a": 9.634, "b": 8.048, "c": 13.611, "beta": 113.51}, "sites": [["Pr", "4e", 0.0903, 0.2129, 0.4619], ["Pr", "4e", 0.317, 0.0791, 0.2676], ["H", "4e", 0.1439, 0.7453, 0.3339], ["H", "4e", 0.2784, 0.0713, 0.8298], ["H", "4e", 0.3053, 0.7294, 0.5213], ["H", "4e", 0.3603, 0.0307, 0.7515], ["H", "4e", 0.5026, 0.6077, 0.4794], ["P", "4e", 0.0446, 0.6159, 0.3289], ["P", "4e", 0.2678, 0.6953, 0.1001], ["P", "4e", 0.4447, 0.2489, 0.0542], ["O", "4e", 0.0571, 0.1682, 0.1142], ["O", "4e", 0.0609, 0.0885, 0.2895], ["O", "4e", 0.1398, 0.0362, 0.8797], ["O", "4e", 0.1444, 0.5641, 0.0446], ["O", "4e", 0.1924, 0.6718, 0.6435], ["O", "4e", 0.3362, 0.1894, 0.1052], ["O", "4e", 0.3447, 0.1165, 0.7973], ["O", "4e", 0.3431, 0.1557, 0.4529], ["O", "4e", 0.4115, 0.6185, 0.181], ["O", "4e", 0.4179, 0.6597, 0.8707]], "relaxed_in": "r²SCAN", "starting_structure": "a measured one from the Crystallography Open Database"}, "values": {"host_band_gap_eV": 9.81, "stable_charges": [1, 0, -1], "further_charges_may_be_stable": true, "transition_levels": [{"charges": "+1/0", "above_valence_band_eV": 1.63, "below_conduction_band_eV": 8.18}, {"charges": "0/-1", "above_valence_band_eV": 2.37, "below_conduction_band_eV": 7.45}]}, "ground_state": {"method": "r²SCAN", "program": "our DFT code", "energy_above_hull_meV_per_atom": 29, "magnetic_order_without_4f_moments": "none"}, "notes_on_the_results": {"notes": ["Charges from +3 to −1 were calculated, in a supercell of 160 atoms whose images lie 12.6 Å apart. There, at one mean-value k-point, away from Γ, VASP relaxed 18 defect structures with PBEsol, and then, with r²SCAN, the best at each charge that the defect held. A relaxation stops, often at its first step in the second functional, once it is predicted to gain under 4 meV more in the first or 8 meV in the second, and that gain is counted. One that runs out of steps may have up to 50 meV left. The size correction (after Kumagai and Oba) uses a static permittivity of 6.5 to 7.5 by axis. Of two sites it is on the one that is lowest at a charge of −1, by 0.05 eV in PBEsol. Its other charges were started only there, and on another site its levels may differ.", "VASP then ran DD-RSH-CAM on four of the defect's structures and on the perfect cell, with the atoms held. Those are the states that were stable in r²SCAN or might become so, and the hybrid hasn't tested any other charge. The valence-band top is the perfect cell's highest level, moved by r²SCAN's step from its k-point to the true top, and the gap of 9.8 eV is DD-RSH-CAM's by our DFT code. The 4f electrons of Pr are held in the core, so any band edge, level or trapping that they would bring is left out. DD-RSH-CAM's share of exact exchange falls from 100% at short range to 35% at long range, which is the inverse of the crystal's electronic permittivity, and is half way between at 0.4 Å.", "As the Fermi level rises through the gap, the defect's charge goes from +1 to 0, then −1. (+1/0) lies 1.63 eV above the valence-band top and 8.18 eV below the conduction-band bottom. (0/−1) lies 2.37 eV above the valence-band top and 7.45 eV below the conduction-band bottom.", "Counting from the valence-band top, the study from r²SCAN's energies, in HSE06's gap of 7.4 eV, has (0/−1) at 1.76 eV. That puts (0/−1) 5.67 eV below HSE06's conduction-band bottom. That study's energy at a charge of 0 isn't plain r²SCAN's, whose self-interaction tends to spread a carrier. The trapped hole's energy is taken from its orbital, as calculated in the same structure without that carrier.", "At a charge of −1, it has 5 O at 1.99 to 2.58 Å, where Pr had 8 O at 2.35 to 2.64 Å, and lies 0.7 Å off the site. At a charge of 0, with one unpaired electron and 90% of the atoms' spin on two O, it has 6 O at 2.01 to 2.28 Å, where Pr had 8 O at 2.35 to 2.64 Å, and lies 0.6 Å off the site, and one H atom has moved 0.9 Å towards the defect's site. At a charge of +1, it has 6 O at 2.00 to 2.50 Å, where Pr had 8 O at 2.35 to 2.64 Å, and lies 0.7 Å off the site, and one O atom has moved 1.7 Å towards the defect's site.", "At a charge of 0, DD-RSH-CAM leaves a force of 1.9 eV/Å, net of any in the perfect cell, on an atom, so that state might gain up to some tenths of an eV by relaxing. With self-interaction taken out, the study in r²SCAN traps a hole 1.76 eV from the valence-band top, at a charge of 0. Methods can differ by half an eV or more on such a carrier, even on one structure.", "Places off the site weren't searched at a charge of −1, and so small an ion may lie lower at one. This Mg has no valence electron left to give once the defect's charge is −1, so at +1 the further holes are on the host's atoms, some of which may have formed a new bond. Only the nearest neighbours are listed, so longer bonds may be left out.", "No starting structure put a second hole into the first one's distortion, so a state with two may lie lower than any here, which would deepen its level or add one.", "In the study in r²SCAN, the last hole at a charge of +1 is bound hardly more deeply, if at all, than one that traps itself in the perfect crystal, which gains 0.99 eV with its self-interaction avoided. So it may belong or pass to the host, and that charge may not be stable. In our tests on nine oxides of Zn, Cd or main-group metals, DD-RSH-CAM's gap was always wider than the measured one, by 0.7 eV on average. So this gap may be too wide, and levels may lie nearer one edge or both than is given."]}, "run_times": {"this_property": ["Our DFT code, r²SCAN DFPT permittivity and Born charges with their ground state (80 atoms, 12 k-points): 6.5 min on 16 vCPUs (AMD EPYC).", "Our DFT code, RPA@r²SCAN dielectric matrix at one q-point with its ground state (80 atoms, 1 k-point, 4,036 empty bands, 100 eV screening cutoff): 3.4 min on 16 vCPUs (AMD EPYC).", "Our DFT code, DD-RSH-CAM single point (80 atoms, 9 k-points): 3.8 min on 32 vCPUs (Intel Xeon).", "Our DFT code, DD-RSH-CAM's screened stand-in single point with band energies (80 atoms, 9 k-points, bands at 2 k-points): 3.7 min on 32 vCPUs (AMD EPYC).", "Our DFT code, r²SCAN single point (80 atoms, 12 k-points): 16 s on 16 vCPUs (Intel Xeon).", "Our DFT code, HSE06 single point with band energies (80 atoms, 9 k-points, bands at 2 k-points): 4.7 min on 32 vCPUs (Intel Xeon).", "Our DFT code, r²SCAN single point with band energies (80 atoms, 24 k-points, bands at 4 k-points): 43 s on 16 vCPUs (Intel Xeon).", "Our DFT code, r²SCAN DFPT Γ-point phonons, permittivity and Born charges with their ground state (80 atoms, 12 k-points): 75 min on 16 vCPUs (AMD EPYC).", "pydefect, finite-size charge corrections, 33 runs: 2 to 4 s each on 4 vCPUs, summing to 95 s.", "Its runs, timed or not, include those on the perfect crystal, and the semilocal search for the defect's structures."]}}